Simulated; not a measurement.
{"formula": "LiRaLaTeO6", "space_group": "F-43m", "property": "relaxed structure and formation energy", "method": {"name": "r²SCAN", "program": "dft", "known_error": "On oxides and halides in our tests, it missed measured formation enthalpies by 0.07 eV per atom and volumes by 1% on average."}, "notes": ["A learned potential took the relaxation's first steps, and DFT finished it. No distortion of lower symmetry was looked for, except any that an order of spins or orbitals brings, so the crystal may be unstable against one.", "The values with spin–orbit coupling rest on a further run, with no atom moved. All the others leave it out.", "The hull is built from a list of measured and predicted phases of these elements, in the same method. Most of those were relaxed by a learned potential and then loosely by DFT, which in a few left the potential's cell as it was.", "Our list of phases has no other structure of this formula, so none was compared.", "Nearly all the compounds of Ra from which the hull is built are copies of like elements' compounds, so a missing competing phase is likelier than usual.", "Radium has no stable isotope, so this crystal is radioactive.", "The gap in r²SCAN is typically 20 to 30% too narrow, by our tests."], "structure": {"cell": {"a": 8.091}, "sites": [["Li", "4a", 0, 0, 0], ["Ra", "4c", 0.25, 0.25, 0.25], ["La", "4d", 0.75, 0.75, 0.75], ["Te", "4b", 0.5, 0.5, 0.5], ["O", "24f", 0.2621, 0, 0]], "relaxed_in": "r²SCAN", "before_relaxation": {"source": "a guess, made by putting other elements into another crystal's structure, with its cell estimated from like compounds, by learned potentials and a fit to DFT's volumes", "space_group": "F-43m", "cell": {"a": 8.035}, "sites": [["Li", "4a", 0, 0, 0], ["Ra", "4c", 0.25, 0.25, 0.25], ["La", "4d", 0.75, 0.75, 0.75], ["Te", "4b", 0.5, 0.5, 0.5], ["O", "24f", 0.259, 0, 0]]}}, "values": {"formation_energy_eV_per_atom": -2.42, "energy_above_hull_meV_per_atom": 49, "cohesive_energy_eV_per_atom": 5.05, "band_gap_eV": 3.74, "gap_is_direct": true, "least_direct_gap_eV": 3.74, "density_g_per_cm3": 7.47, "volume_Å3_per_atom": 13.24, "magnetic_order": "none", "formation_energy_with_spin_orbit_eV_per_atom": -2.413, "band_gap_with_spin_orbit_eV": 3.67, "least_direct_gap_with_spin_orbit_eV": 3.71, "dimensions_of_bonding": 3, "is_polar": false, "nearest_neighbours_Å": {"Te–O": 1.92, "Li–O": 2.12, "La–O": 2.86, "Ra–O": 2.86}, "neighbours": {"Li": "6 O at 2.12 Å [LiO₆ octahedron]", "Ra": "12 O at 2.86 Å [RaO₁₂ cuboctahedron]", "La": "12 O at 2.86 Å [LaO₁₂ cuboctahedron]", "Te": "6 O at 1.92 Å [TeO₆ octahedron]", "O": "1 Te at 1.92 Å, 1 Li at 2.12 Å, 2 Ra at 2.86 Å and 2 La at 2.86 Å"}, "shortest_distances_of_other_pairs_Å": {"Li–Ra": 3.5, "Li–La": 3.5}, "lowest_mixture_of_other_formulas": [{"formula": "Li3La3Te2O12", "space_group": "Ia-3d", "share_of_atoms": 0.667, "formation_energy_eV_per_atom": -2.523, "structure_is_from": "OQMD"}, {"formula": "Ra3TeO6", "space_group": "P2_1/c", "share_of_atoms": 0.333, "formation_energy_eV_per_atom": -2.363, "structure_is_by_analogy": true}], "energy_above_that_mixture_meV_per_atom": 49}, "notes_on_the_results": {"notes": ["Through its 6 O, Li shares faces with 4 Ra and 4 La, and corners with 6 Te. Through its 12 O, Ra shares faces with 4 Li, 6 La and 4 Te, and corners with 12 Ra. Through its 12 O, La shares faces with 4 Li, 6 Ra and 4 Te, and corners with 12 La. Through its 6 O, Te shares faces with 4 Ra and 4 La, and corners with 6 Li.", "The formation energy is relative to bcc Li, bcc Ra, double hcp La, trigonal Te and O₂ molecules.", "The relaxed crystal is itself among the listed phases, one built by analogy with a form of LiBaLaTeO₆.", "No moments survive from a start with parallel spins.", "The band gap is direct, at Γ."]}, "run_times": {"relaxation_and_ground_state": ["The learned potential PET-MAD, first guess at the structure, which DFT may not use (10 atoms): 15 s on 4 vCPUs (AMD EPYC).", "r²SCAN single point, 3 runs (10 atoms): from 3 s (4×4×4 k-mesh) to 24 s (4×4×4 k-mesh, spin-polarised) on 4 vCPUs, summing to 33 s.", "r²SCAN relaxation (10 atoms, 4×4×4 k-mesh, 5 steps): 13 s on 4 vCPUs (Intel Xeon).", "r²SCAN single point with band energies, 2 runs (10 atoms, 4×4×4 k-mesh): 7 s (bands at 2 k-points) and 9 s (bands at 32 k-points) on 4 vCPUs (Intel Xeon).", "r²SCAN+SOC single point with band energies (10 atoms, 4×4×4 k-mesh, bands at 8 k-points): 41 s on 4 vCPUs (Intel Xeon).", "Together these used 7.9 vCPU-minutes."]}}